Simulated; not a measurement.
{"material": "amorphous In₂Ti₂O₇ on Si", "family": "amorphous insulators on silicon, germanium and other cubic channels", "design": {"channel": "Si", "host": "Ti", "guest": "In", "share": 0.5, "nitrogen": 0}, "what": "one periodic stack of amorphous In₂Ti₂O₇ and Si(001), with two interfaces", "formula": "In22Ti22O93Si88", "method": "A stack is periodic, with two abrupt interfaces on Si(001), and has no native oxide, interlayer, hydrogen or fixed charge. The insulator has just enough extra anions to take the electrons of the faces' cut bonds. The insulator was melted and quenched between the faces by the learned potential PET-MAD, with every mass set to 25 u, under restraints that keep the channel whole, its back bonds free of anions, the anions apart and the film unpolarised. Then r²SCAN relaxed it for up to about eight steps at one k-point, with the channel's inner planes held, and lined up the two sides by the potentials at their atoms. The insulator's edges are medians over 6 cells of the glass alone, which PET-MAD quenched and r²SCAN relaxed. They are from PBE0 with 1/ε∞ of exact exchange, in one snapshot of PET-MAD's zero-point and 300 K vibrations. The channel's edges are HSE06's at r²SCAN's lattice, with the valence edge raised as spin–orbit coupling raises r²SCAN's. The code is our DFT code, but for the channel's lattice and spin–orbit shift and the glass's ε∞, which are VASP's.", "check_against_measurements": {"summary": "This method failed its check, against internal photoemission from one group on 12 channels and photoemission from seven groups on silicon. Between channels, a change in the insulator's conduction edge over the channel's valence edge was 0.68 eV off (root mean square), where 0.5 was allowed and predicting no change gives 0.70. A change of insulator was 0.69 eV off for electrons, against 0.64, and 0.87 for holes, against 0.92. Without silica, both were about twice as far off as predicting no change. Against internal photoemission, the conduction edges of insulators other than silica lay 0.5 eV too low on silicon, on average, and 0.5 eV too high on germanium. Barriers for holes were 0.7 eV too high on average, and Al₂O₃'s and HfO₂'s on silicon 0.9 to 2.3 eV too high. Nine of the alloy channels weren't compared, SiGe among them. The channel's gap, which the barrier for electrons subtracts, is unchecked, as are the density, the permittivity and the bonds.", "properties": {}}, "caveats": ["The potential feels no long-range field, and it sets where the ions near the interface end up, and so the interface's dipole. Melting eight pairs again in r²SCAN moved their mean barriers by up to 0.7 eV, and the standard errors leave that out.", "A stack has a gap if r²SCAN gives it over 0.3 eV at its one k-point. The others are averaged in, and the mean is unsound if they are the majority.", "By our own rule, a cell is partly crystallised if its cations' strongest Bragg peak is over half a perfect crystal's. Glassy ones have 0.15 to 0.4 of it, and some lie between.", "The hybrid's gaps of these glasses can miss those of real films by about 2 eV either way. Silica's is 9.9 eV against a measured 8.9 (Afanas'ev and Stesmans, 2000)."], "against_photoemission": "This very pair wasn't compared. In the check's TiO₂ on Si, the barrier for holes is 1.13 eV above one group's measured value. This design may miss by another amount.", "this_stack": {"electron_barrier_ev": -0.084, "hole_barrier_ev": 3.366, "r2scan_gap_at_one_k_point_ev": 0.664}, "mean_of_all_stacks": {"electron_barrier_ev": null, "hole_barrier_ev": null, "percent_with_a_gap": 40.0}, "partly_crystallised": false, "strongest_bragg_peak_of_the_cations": 0.305, "mean_atom_of_the_channel_faces": {"bonds_to_insulator_anions": 2.188, "bonds_to_insulator_cations": 0.0, "bonds_along_the_face": 0.0, "share_with_under_four_bonds": 0.0}, "largest_force_left_ev_angstrom": 0.133, "quench_ps": 14.1, "structure_from_learned_potential": {"lattice_angstrom": [[10.88, 0.0, 0.0], [0.0, 10.88, 0.0], [0.0, 0.0, 31.308]], "sites_fractional": [["Si", 0.9711, 0.9758, 0.4346], ["Si", 0.2536, 0.267, 0.429], ["Si", 0.9866, 0.5469, 0.453], ["Si", 0.2169, 0.7267, 0.4374], ["Si", 0.5357, 0.0108, 0.4406], ["Si", 0.7315, 0.2353, 0.4372], ["Si", 0.4675, 0.4681, 0.4328], ["Si", 0.7994, 0.7419, 0.4483], ["Si", 0.1117, 0.3813, 0.3892], ["Si", 0.376, 0.1131, 0.3942], ["Si", 0.1173, 0.8699, 0.3918], ["Si", 0.3684, 0.6256, 0.3935], ["Si", 0.6211, 0.3703, 0.3913], ["Si", 0.87, 0.1244, 0.3919], ["Si", 0.6331, 0.8667, 0.3932], ["Si", 0.8744, 0.6154, 0.39], ["Si", 0.9966, 0.2477, 0.3479], ["Si", 0.2477, 0.9954, 0.3493], ["Si", 0.997, 0.746, 0.3473], ["Si", 0.2463, 0.5001, 0.3478], ["Si", 0.4963, 0.2432, 0.3483], ["Si", 0.7469, 0.9973, 0.3482], ["Si", 0.4989, 0.75, 0.3501], ["Si", 0.7446, 0.4953, 0.3478], ["Si", 0.125, 0.125, 0.3041], ["Si", 0.375, 0.375, 0.3041], ["Si", 0.125, 0.625, 0.3041], ["Si", 0.375, 0.875, 0.3041], ["Si", 0.625, 0.125, 0.3041], ["Si", 0.875, 0.375, 0.3041], ["Si", 0.625, 0.625, 0.3041], ["Si", 0.875, 0.875, 0.3041], ["Si", 0.0, 0.0, 0.2606], ["Si", 0.25, 0.25, 0.2606], ["Si", 0.0, 0.5, 0.2606], ["Si", 0.25, 0.75, 0.2606], ["Si", 0.5, 0.0, 0.2606], ["Si", 0.75, 0.25, 0.2606], ["Si", 0.5, 0.5, 0.2606], ["Si", 0.75, 0.75, 0.2606], ["Si", 0.125, 0.375, 0.2172], ["Si", 0.375, 0.125, 0.2172], ["Si", 0.125, 0.875, 0.2172], ["Si", 0.375, 0.625, 0.2172], ["Si", 0.625, 0.375, 0.2172], ["Si", 0.875, 0.125, 0.2172], ["Si", 0.625, 0.875, 0.2172], ["Si", 0.875, 0.625, 0.2172], ["Si", 0.0, 0.25, 0.1738], ["Si", 0.25, 0.0, 0.1738], ["Si", 0.0, 0.75, 0.1738], ["Si", 0.25, 0.5, 0.1738], ["Si", 0.5, 0.25, 0.1738], ["Si", 0.75, 0.0, 0.1738], ["Si", 0.5, 0.75, 0.1738], ["Si", 0.75, 0.5, 0.1738], ["Si", 0.125, 0.125, 0.1303], ["Si", 0.375, 0.375, 0.1303], ["Si", 0.125, 0.625, 0.1303], ["Si", 0.375, 0.875, 0.1303], ["Si", 0.625, 0.125, 0.1303], ["Si", 0.875, 0.375, 0.1303], ["Si", 0.625, 0.625, 0.1303], ["Si", 0.875, 0.875, 0.1303], ["Si", 0.0007, 0.998, 0.085], ["Si", 0.2556, 0.2482, 0.0851], ["Si", 0.001, 0.5009, 0.0877], ["Si", 0.2511, 0.7513, 0.0854], ["Si", 0.4993, 0.9979, 0.0835], ["Si", 0.7552, 0.2464, 0.0875], ["Si", 0.5012, 0.4968, 0.0875], ["Si", 0.7525, 0.7541, 0.0845], ["Si", 0.1299, 0.3801, 0.0446], ["Si", 0.3756, 0.1252, 0.0377], ["Si", 0.1251, 0.8745, 0.0401], ["Si", 0.3836, 0.6253, 0.0437], ["Si", 0.635, 0.3778, 0.0463], ["Si", 0.8813, 0.1275, 0.0413], ["Si", 0.6281, 0.8744, 0.0375], ["Si", 0.8817, 0.6252, 0.0427], ["Si", 0.98, 0.2882, 0.0013], ["Si", 0.2339, 0.0071, 0.9935], ["Si", 0.0216, 0.7247, 0.9958], ["Si", 0.2377, 0.522, 0.0016], ["Si", 0.5335, 0.2416, 0.001], ["Si", 0.736, 0.0289, 0.9964], ["Si", 0.5356, 0.7075, 0.997], ["Si", 0.7614, 0.4963, 0.9993], ["Ti", 0.7366, 0.0156, 0.7094], ["Ti", 0.329, 0.8995, 0.7535], ["In", 0.6237, 0.421, 0.9136], ["O", 0.0877, 0.8308, 0.7128], ["Ti", 0.4039, 0.7049, 0.5884], ["O", 0.2568, 0.3725, 0.6239], ["O", 0.8941, 0.2406, 0.761], ["O", 0.6846, 0.5676, 0.6572], ["O", 0.1228, 0.7443, 0.8903], ["O", 0.7781, 0.4708, 0.947], ["O", 0.227, 0.8447, 0.7979], ["O", 0.842, 0.3741, 0.6864], ["Ti", 0.1945, 0.2379, 0.6576], ["In", 0.885, 0.3481, 0.5315], ["In", 0.8978, 0.6325, 0.5517], ["In", 0.7279, 0.4091, 0.624], ["Ti", 0.5614, 0.9651, 0.631], ["O", 0.2542, 0.7863, 0.4833], ["O", 0.0027, 0.3803, 0.8299], ["O", 0.6308, 0.1354, 0.9828], ["Ti", 0.9436, 0.2508, 0.7017], ["O", 0.5622, 0.9591, 0.9049], ["Ti", 0.5479, 0.7597, 0.7748], ["O", 0.7392, 0.277, 0.8939], ["Ti", 0.3459, 0.3326, 0.9238], ["O", 0.3334, 0.1719, 0.9363], ["O", 0.5792, 0.0772, 0.6778], ["O", 0.8871, 0.6441, 0.48], ["In", 0.4934, 0.2055, 0.5419], ["O", 0.9144, 0.7342, 0.6425], ["O", 0.3077, 0.9226, 0.9575], ["O", 0.9271, 0.9668, 0.6051], ["O", 0.8735, 0.3874, 0.0103], ["O", 0.9927, 0.4353, 0.4853], ["In", 0.0409, 0.8521, 0.7741], ["Ti", 0.7843, 0.9097, 0.817], ["O", 0.7723, 0.2894, 0.4821], ["O", 0.0322, 0.0355, 0.4762], ["O", 0.6275, 0.1285, 0.445], ["O", 0.6311, 0.2695, 0.8127], ["O", 0.1517, 0.6144, 0.782], ["O", 0.3125, 0.852, 0.5814], ["O", 0.2885, 0.3817, 0.7711], ["Ti", 0.1274, 0.1536, 0.9138], ["O", 0.4404, 0.5596, 0.6185], ["O", 0.3537, 0.7562, 0.8705], ["O", 0.476, 0.7319, 0.9494], ["O", 0.4128, 0.5142, 0.6984], ["O", 0.9783, 0.1746, 0.8811], ["Ti", 0.8185, 0.8539, 0.6162], ["O", 0.0154, 0.2923, 0.9506], ["O", 0.3563, 0.2648, 0.6882], ["O", 0.7167, 0.8986, 0.6643], ["O", 0.0279, 0.2642, 0.6449], ["In", 0.3101, 0.5649, 0.7503], ["Ti", 0.1951, 0.7066, 0.8372], ["O", 0.125, 0.2456, 0.7143], ["O", 0.4842, 0.9297, 0.7757], ["O", 0.6679, 0.965, 0.5865], ["O", 0.4433, 0.0516, 0.6032], ["O", 0.9337, 0.6242, 0.7311], ["O", 0.6087, 0.5966, 0.8838], ["O", 0.1167, 0.6193, 0.449], ["O", 0.6673, 0.1437, 0.7446], ["O", 0.1556, 0.6447, 0.9813], ["Ti", 0.5485, 0.12, 0.8022], ["O", 0.4491, 0.3958, 0.8816], ["O", 0.813, 0.8265, 0.8746], ["O", 0.7722, 0.7689, 0.5652], ["O", 0.748, 0.4961, 0.5553], ["O", 0.6489, 0.7873, 0.8192], ["Ti", 0.5321, 0.2263, 0.7069], ["Ti", 0.1923, 0.7971, 0.5384], ["O", 0.4478, 0.1115, 0.844], ["O", 0.9456, 0.9813, 0.809], ["O", 0.5149, 0.7162, 0.5462], ["In", 0.7079, 0.092, 0.9022], ["O", 0.7921, 0.994, 0.9502], ["Ti", 0.0213, 0.6977, 0.6861], ["O", 0.1254, 0.0847, 0.9701], ["O", 0.1548, 0.9691, 0.5452], ["O", 0.1373, 0.5993, 0.664], ["O", 0.5072, 0.4955, 0.4811], ["In", 0.9875, 0.172, 0.8155], ["O", 0.9944, 0.7269, 0.8239], ["O", 0.6364, 0.6916, 0.7317], ["O", 0.7708, 0.9167, 0.7552], ["O", 0.0159, 0.2038, 0.546], ["O", 0.1733, 0.1877, 0.7992], ["O", 0.1968, 0.2148, 0.4725], ["O", 0.7885, 0.4698, 0.7788], ["In", 0.1457, 0.5233, 0.6035], ["O", 0.678, 0.7372, 0.48], ["O", 0.9542, 0.747, 0.9503], ["In", 0.3787, 0.0157, 0.8976], ["Ti", 0.2804, 0.0284, 0.5859], ["O", 0.2478, 0.5486, 0.8528], ["In", 0.6308, 0.8687, 0.5296], ["O", 0.7021, 0.0421, 0.8332], ["In", 0.2806, 0.7467, 0.9333], ["O", 0.5515, 0.327, 0.6462], ["O", 0.6157, 0.363, 0.7272], ["In", 0.9318, 0.1483, 0.6042], ["O", 0.6435, 0.6075, 0.9897], ["In", 0.763, 0.544, 0.7168], ["In", 0.5232, 0.6666, 0.6777], ["O", 0.5157, 0.9683, 0.4903], ["Ti", 0.1293, 0.1207, 0.5145], ["O", 0.4435, 0.1864, 0.7578], ["In", 0.9131, 0.3689, 0.8996], ["O", 0.1919, 0.0332, 0.8837], ["O", 0.2, 0.0904, 0.6329], ["O", 0.9192, 0.5618, 0.8816], ["O", 0.505, 0.3264, 0.9587], ["O", 0.9798, 0.4797, 0.579], ["Ti", 0.7257, 0.31, 0.7691], ["O", 0.2858, 0.1525, 0.5479], ["O", 0.4507, 0.6296, 0.7936], ["Ti", 0.4102, 0.4146, 0.6511], ["O", 0.3618, 0.3648, 0.44], ["O", 0.2892, 0.4617, 0.9578], ["O", 0.8681, 0.875, 0.4523], ["Ti", 0.9467, 0.7198, 0.8909], ["In", 0.1969, 0.375, 0.8291], ["In", 0.9608, 0.5475, 0.7972], ["O", 0.3879, 0.7584, 0.7259], ["O", 0.2601, 0.6356, 0.5659], ["O", 0.4915, 0.8058, 0.6338], ["In", 0.4383, 0.577, 0.8572], ["O", 0.0468, 0.7424, 0.5474], ["O", 0.7944, 0.2679, 0.5877], ["O", 0.2677, 0.0391, 0.7336], ["Ti", 0.2651, 0.2102, 0.7515], ["In", 0.6218, 0.7821, 0.8947], ["O", 0.8657, 0.1066, 0.6868], ["O", 0.2023, 0.3051, 0.8902], ["In", 0.6241, 0.5809, 0.5176]]}, "structure_after_r2scan": {"lattice_angstrom": [[10.88, 0.0, 0.0], [0.0, 10.88, 0.0], [0.0, 0.0, 31.308]], "sites_fractional": [["Si", 0.977, 0.9822, 0.4344], ["Si", 0.2575, 0.271, 0.4306], ["Si", 0.9944, 0.5515, 0.4516], ["Si", 0.2218, 0.7298, 0.4376], ["Si", 0.5412, 0.0131, 0.4412], ["Si", 0.7342, 0.2399, 0.4384], ["Si", 0.4694, 0.4724, 0.4336], ["Si", 0.8125, 0.7468, 0.4486], ["Si", 0.117, 0.3819, 0.3889], ["Si", 0.3784, 0.1151, 0.3948], ["Si", 0.1207, 0.8726, 0.3928], ["Si", 0.3725, 0.6292, 0.3943], ["Si", 0.6226, 0.3733, 0.3929], ["Si", 0.8737, 0.1306, 0.3933], ["Si", 0.6339, 0.8704, 0.3924], ["Si", 0.8763, 0.6188, 0.3896], ["Si", 0.9985, 0.2499, 0.3478], ["Si", 0.2498, 0.9972, 0.3494], ["Si", 0.0001, 0.7492, 0.3475], ["Si", 0.2496, 0.504, 0.3481], ["Si", 0.499, 0.2456, 0.3489], ["Si", 0.7513, 0.0017, 0.3487], ["Si", 0.5007, 0.751, 0.3497], ["Si", 0.7453, 0.496, 0.3482], ["Si", 0.125, 0.125, 0.3041], ["Si", 0.375, 0.375, 0.3041], ["Si", 0.125, 0.625, 0.3041], ["Si", 0.375, 0.875, 0.3041], ["Si", 0.625, 0.125, 0.3041], ["Si", 0.875, 0.375, 0.3041], ["Si", 0.625, 0.625, 0.3041], ["Si", 0.875, 0.875, 0.3041], ["Si", 0.0, 0.0, 0.2606], ["Si", 0.25, 0.25, 0.2606], ["Si", 0.0, 0.5, 0.2606], ["Si", 0.25, 0.75, 0.2606], ["Si", 0.5, 0.0, 0.2606], ["Si", 0.75, 0.25, 0.2606], ["Si", 0.5, 0.5, 0.2606], ["Si", 0.75, 0.75, 0.2606], ["Si", 0.125, 0.375, 0.2172], ["Si", 0.375, 0.125, 0.2172], ["Si", 0.125, 0.875, 0.2172], ["Si", 0.375, 0.625, 0.2172], ["Si", 0.625, 0.375, 0.2172], ["Si", 0.875, 0.125, 0.2172], ["Si", 0.625, 0.875, 0.2172], ["Si", 0.875, 0.625, 0.2172], ["Si", 0.0, 0.25, 0.1738], ["Si", 0.25, 0.0, 0.1738], ["Si", 0.0, 0.75, 0.1738], ["Si", 0.25, 0.5, 0.1738], ["Si", 0.5, 0.25, 0.1738], ["Si", 0.75, 0.0, 0.1738], ["Si", 0.5, 0.75, 0.1738], ["Si", 0.75, 0.5, 0.1738], ["Si", 0.125, 0.125, 0.1303], ["Si", 0.375, 0.375, 0.1303], ["Si", 0.125, 0.625, 0.1303], ["Si", 0.375, 0.875, 0.1303], ["Si", 0.625, 0.125, 0.1303], ["Si", 0.875, 0.375, 0.1303], ["Si", 0.625, 0.625, 0.1303], ["Si", 0.875, 0.875, 0.1303], ["Si", 0.9993, 0.9979, 0.0852], ["Si", 0.2557, 0.2484, 0.0858], ["Si", 0.9989, 0.5023, 0.0888], ["Si", 0.2464, 0.756, 0.0859], ["Si", 0.4962, 0.9985, 0.0829], ["Si", 0.7544, 0.246, 0.0871], ["Si", 0.4998, 0.4979, 0.0883], ["Si", 0.747, 0.7563, 0.0847], ["Si", 0.1263, 0.3788, 0.047], ["Si", 0.3742, 0.1283, 0.0369], ["Si", 0.1231, 0.8793, 0.0387], ["Si", 0.3743, 0.6244, 0.0469], ["Si", 0.6325, 0.3802, 0.0466], ["Si", 0.8792, 0.1229, 0.0404], ["Si", 0.6175, 0.8684, 0.0359], ["Si", 0.879, 0.6298, 0.0448], ["Si", 0.9848, 0.2832, 0.0031], ["Si", 0.2301, 0.0176, 0.9927], ["Si", 0.0169, 0.7253, 0.9977], ["Si", 0.2306, 0.5214, 0.0051], ["Si", 0.5318, 0.2459, 0.0014], ["Si", 0.728, 0.0243, 0.998], ["Si", 0.5118, 0.6962, 0.9956], ["Si", 0.7714, 0.4913, 0.0034], ["Ti", 0.7635, 0.038, 0.7094], ["Ti", 0.3424, 0.9268, 0.7545], ["In", 0.6244, 0.4754, 0.925], ["O", 0.1045, 0.8488, 0.7132], ["Ti", 0.4224, 0.7196, 0.5889], ["O", 0.2706, 0.396, 0.6265], ["O", 0.9096, 0.2586, 0.7596], ["O", 0.7002, 0.5867, 0.658], ["O", 0.112, 0.7866, 0.8912], ["O", 0.7986, 0.5022, 0.9504], ["O", 0.223, 0.8845, 0.7957], ["O", 0.8655, 0.4025, 0.6858], ["Ti", 0.2111, 0.2582, 0.6585], ["In", 0.89, 0.3551, 0.5318], ["In", 0.9111, 0.6419, 0.5502], ["In", 0.7391, 0.4281, 0.625], ["Ti", 0.5784, 0.9853, 0.6304], ["O", 0.251, 0.7913, 0.4845], ["O", 0.0446, 0.4126, 0.8146], ["O", 0.6319, 0.1394, 0.9838], ["Ti", 0.9638, 0.2786, 0.7018], ["O", 0.5496, 0.9842, 0.9094], ["Ti", 0.5712, 0.7872, 0.7771], ["O", 0.7266, 0.31, 0.9035], ["Ti", 0.358, 0.3565, 0.9232], ["O", 0.3292, 0.1922, 0.9315], ["O", 0.5954, 0.0991, 0.6765], ["O", 0.9105, 0.66, 0.4806], ["In", 0.4932, 0.2184, 0.5382], ["O", 0.9216, 0.7481, 0.6463], ["O", 0.2952, 0.9328, 0.9551], ["O", 0.9473, 0.9802, 0.6089], ["O", 0.868, 0.3734, 0.0102], ["O", 0.9895, 0.4378, 0.483], ["In", 0.0316, 0.8958, 0.7698], ["Ti", 0.8114, 0.9424, 0.8232], ["O", 0.7707, 0.2943, 0.4841], ["O", 0.0377, 0.036, 0.4775], ["O", 0.6325, 0.1304, 0.4464], ["O", 0.6524, 0.2833, 0.8137], ["O", 0.1972, 0.6332, 0.7952], ["O", 0.3265, 0.8628, 0.5818], ["O", 0.3134, 0.4102, 0.7768], ["Ti", 0.1401, 0.1903, 0.9146], ["O", 0.4561, 0.5824, 0.6229], ["O", 0.3422, 0.8279, 0.8707], ["O", 0.4371, 0.7116, 0.9497], ["O", 0.4334, 0.5354, 0.7023], ["O", 0.9903, 0.2323, 0.8794], ["Ti", 0.8357, 0.8688, 0.6172], ["O", 0.0236, 0.3086, 0.9531], ["O", 0.3738, 0.2883, 0.6905], ["O", 0.7351, 0.9218, 0.6646], ["O", 0.0467, 0.2792, 0.6447], ["In", 0.3505, 0.5947, 0.7571], ["Ti", 0.1995, 0.7592, 0.8379], ["O", 0.1427, 0.2744, 0.7152], ["O", 0.5002, 0.9541, 0.7796], ["O", 0.6866, 0.9778, 0.5863], ["O", 0.4596, 0.0644, 0.5996], ["O", 0.9586, 0.638, 0.7323], ["O", 0.6341, 0.6667, 0.8948], ["O", 0.1294, 0.615, 0.4483], ["O", 0.6819, 0.1533, 0.7458], ["O", 0.1446, 0.6392, 0.9822], ["Ti", 0.5619, 0.1365, 0.8045], ["O", 0.4634, 0.4599, 0.8891], ["O", 0.8362, 0.8551, 0.8765], ["O", 0.7984, 0.7881, 0.5647], ["O", 0.7576, 0.5107, 0.5555], ["O", 0.6986, 0.8161, 0.8101], ["Ti", 0.5475, 0.2404, 0.7072], ["Ti", 0.2052, 0.8052, 0.5411], ["O", 0.4646, 0.1356, 0.848], ["O", 0.9642, 0.0222, 0.814], ["O", 0.5394, 0.7284, 0.549], ["In", 0.664, 0.1359, 0.9071], ["O", 0.7676, 0.9841, 0.949], ["Ti", 0.0397, 0.716, 0.6863], ["O", 0.1294, 0.1074, 0.9702], ["O", 0.1626, 0.9747, 0.5476], ["O", 0.1536, 0.6252, 0.6603], ["O", 0.5069, 0.5062, 0.4819], ["In", 0.0195, 0.2134, 0.8154], ["O", 0.0052, 0.7586, 0.8202], ["O", 0.6505, 0.7109, 0.7324], ["O", 0.8306, 0.947, 0.752], ["O", 0.0164, 0.2067, 0.547], ["O", 0.2002, 0.1944, 0.7967], ["O", 0.1959, 0.222, 0.4739], ["O", 0.7975, 0.489, 0.7788], ["In", 0.1571, 0.5468, 0.6], ["O", 0.6928, 0.7401, 0.4808], ["O", 0.9475, 0.7461, 0.9514], ["In", 0.3633, 0.0199, 0.8932], ["Ti", 0.2927, 0.0403, 0.5867], ["O", 0.2652, 0.6141, 0.872], ["In", 0.6517, 0.8795, 0.5289], ["O", 0.7083, 0.0587, 0.8392], ["In", 0.2574, 0.7542, 0.934], ["O", 0.5635, 0.3479, 0.6472], ["O", 0.6363, 0.3735, 0.7267], ["In", 0.9373, 0.1629, 0.6078], ["O", 0.6172, 0.5929, 0.9856], ["In", 0.7834, 0.5677, 0.717], ["In", 0.5398, 0.6883, 0.6787], ["O", 0.5234, 0.9681, 0.4908], ["Ti", 0.1309, 0.1248, 0.5156], ["O", 0.4619, 0.2088, 0.7604], ["In", 0.9067, 0.3894, 0.9068], ["O", 0.1782, 0.069, 0.8809], ["O", 0.2238, 0.109, 0.6344], ["O", 0.9331, 0.5728, 0.8758], ["O", 0.5126, 0.3256, 0.9572], ["O", 0.9937, 0.4864, 0.5766], ["Ti", 0.7437, 0.3258, 0.7694], ["O", 0.2909, 0.1611, 0.5477], ["O", 0.4775, 0.6682, 0.8043], ["Ti", 0.4232, 0.4361, 0.6545], ["O", 0.3655, 0.3675, 0.4429], ["O", 0.2913, 0.4565, 0.9638], ["O", 0.8704, 0.8847, 0.4517], ["Ti", 0.951, 0.7338, 0.8918], ["In", 0.2199, 0.454, 0.8341], ["In", 0.9631, 0.5761, 0.7998], ["O", 0.4054, 0.7787, 0.73], ["O", 0.2906, 0.6424, 0.5636], ["O", 0.5073, 0.8281, 0.6353], ["In", 0.457, 0.6539, 0.8717], ["O", 0.0736, 0.7327, 0.5616], ["O", 0.8026, 0.2836, 0.5901], ["O", 0.2985, 0.061, 0.7298], ["Ti", 0.2869, 0.2458, 0.7542], ["In", 0.6728, 0.8404, 0.9158], ["O", 0.88, 0.137, 0.683], ["O", 0.2194, 0.3435, 0.8875], ["In", 0.6308, 0.5867, 0.5165]]}, "definitions": "The barrier for holes is the channel's valence edge less the insulator's, and that for electrons is the insulator's conduction edge less the channel's. By our own rule, the glass's valence edge passes over one filled level for every 20 anions, which in oxides usually puts it 0.2 to 0.7 eV under the highest, and with nitrogen can put it further. Its conduction edge passes over up to as many empty levels that are spread over fewer than ten atoms.", "notes_on_the_results": {"why_null": "Most of this design's stacks have no gap, so charge can cross their interfaces and pin the line-up. The mean barriers are left null, as are those of each stack with no gap."}, "run_times": ["r²SCAN and HSE06 on the channel's crystal in our DFT code (8 atoms): 26 s on 16 vCPUs (Intel Xeon).", "melt, quench and vibrations of the glass with PET-MAD, 6 runs (110 atoms): 2,303 to 4,123 s each on 4 vCPUs (AMD EPYC).", "r²SCAN relaxation of the glass in our DFT code, 6 runs (110 atoms): 194 to 642 s each on 16 vCPUs (AMD EPYC).", "levels of the glass in our DFT code, once with HSE06 and twice with dielectric-dependent PBE0, 6 runs (110 atoms): 297 to 494 s each on 16 vCPUs (AMD EPYC).", "melt and quench of the insulator on the channel with PET-MAD, 10 runs (225 atoms): 686 to 1,303 s each on 16 vCPUs (AMD EPYC, Intel Xeon).", "r²SCAN relaxation of the stack in our DFT code, 10 runs (225 atoms): 194 to 489 s each on 16 vCPUs (AMD EPYC, Intel Xeon)."]}